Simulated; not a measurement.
{"formula": "RhTeI", "space_group": "P2_1/m", "property": "spin–orbit splittings at the band edges", "method": {"name": "r²SCAN with spin–orbit coupling", "program": "dft", "known_error": "In our tests on 11 semiconductors with no atom heavier than tellurium, r²SCAN's split-off energies were typically 5% under the measured ones (in Carrier and Wei, arXiv:cond-mat/0403409), while its gaps are usually too narrow, and its spin splittings have had only one test against measurement (Sakano et al., arXiv:1205.3005)."}, "notes": ["The bands, and so the gap, were made self-consistent with spin–orbit coupling, with no atom moved.", "The crystal has an inversion, which with time reversal keeps every level twofold, so no band's spins are split.", "Coordinates of k are in the reciprocal axes of the conventional cell.", "The remaining notes are on the crystal's structure and ground state.", "With spin–orbit coupling a gap in r²SCAN+rVV10 is usually too narrow, so it needn't be nearer the real one than the gap without."], "caution": "The crystal's structure or ground state is in some doubt; see the notes after the results.", "values": {"r²SCAN_gap_without_the_coupling_eV": 0.69, "r²SCAN_gap_with_the_coupling_eV": 0.56, "valence_top_at": "near k = (0.28, 0, 0.17)", "conduction_bottom_at": "near k = (0.45, 0, −0.29)", "valence_spin_splitting_meV": 0, "valence_spin_splitting_coefficient_α_eV_Å": 0, "conduction_spin_splitting_meV": 0, "conduction_spin_splitting_coefficient_α_eV_Å": 0}, "structure": {"cell": {"a": 6.979, "b": 3.864, "c": 6.196, "beta": 92.15}, "sites": [["Rh", "2e", 0.2426, 0.25, 0.006], ["Te", "2e", 0.9192, 0.25, 0.7859], ["I", "2e", 0.59, 0.25, 0.2463]], "relaxed_in": "r²SCAN+rVV10", "starting_structure": "a calculated one from the Alexandria database"}, "ground_state": {"method": "r²SCAN+rVV10", "program": "dft", "energy_above_hull_meV_per_atom": 7, "magnetic_order": "none"}, "notes_on_the_results": {"notes": ["Without the coupling, neither edge is a threefold level that lies clear of the other bands, so no split-off energy is given.", "The remaining notes are on the crystal's structure and ground state.", "The crystal's relaxation moved far from the starting structure.", "The crystal lies 7 meV per atom above another structure of this formula, one from our own calculations in space group F-43m.", "In our tests on compounds of Rh, Ir, Pd, Pt or Au with oxygen or a halogen, so narrow a gap in r²SCAN+rVV10 was typically 45 to 65% narrower than HSE06's, which may itself be too wide."]}, "run_times": {"this_property": ["r²SCAN single point, 2 runs (6 atoms): 10 s (60 k-points) and 15 s (224 k-points) on 4 vCPUs (Intel Xeon).", "r²SCAN single point with band energies (6 atoms, 144 k-points, bands at 220 k-points): 12 s on 16 vCPUs (Intel Xeon).", "r²SCAN single point with band energies, 2 runs (6 atoms, 144 k-points): 15 s (bands at 55 k-points) and 18 s (bands at 90 k-points) on 4 vCPUs (Intel Xeon).", "r²SCAN+SOC single point with band energies (6 atoms, 90 k-points, with a search for the band edges over many further k-points): 20 s on 16 vCPUs (Intel Xeon).", "Together these used 12 vCPU-minutes."]}}